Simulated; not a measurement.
{"formula": "Pd3Ag", "space_group": "Pm-3m", "property": "optical response and colour of a metal", "method": {"name": "r²SCAN", "program": "dft", "known_error": "In our tests on 21 metals, its reflectance near 633 nm missed the measured one by 4 percentage points in the median, but by 19 to 28 in copper, TiN and AuAl₂, and in an earlier test by 38 in VN."}, "notes": ["The spectrum is that of independent particles, without local fields or spin–orbit coupling. The free electrons' damping isn't calculated, but taken as 0.1 eV. The transitions between bands are smeared by 0.1 eV, and their lifetimes, which would smooth peaks and dips, are left out.", "A reflectance is a flat surface's at normal incidence, and the colour is that of its mirror reflection in daylight. They and ε are means over polarisations. The film is free-standing and has that mean ε, and the sunlight is AM1.5G. The sphere is far smaller than the wavelength, and a value for a range is a mean over photon energy.", "r²SCAN puts the filled d bands of Ag too high, so any transitions from them begin too low, in a true metal by some tenths of an eV. These are the figures of the magnetic order that is given, and can change much with that order. The plasma energy and colour can be far off if the moments are false.", "The lowest plasmon is taken as the first energy at which ε₁ rises through zero with an ε₂ under 2, or under 5 if that zero is sharp. The strongest peak of energy loss can lie far higher."], "caution": "The crystal's structure or ground state is in some doubt; see the notes after the results.", "values": {"unscreened_plasma_energy_of_free_electrons_eV": 6.47, "lowest_plasmon_eV": 7.36, "interband_onset_eV": null, "reflectance_percent": {"450 nm": 60, "550 nm": 63, "633 nm": 66, "650 nm": 66}, "permittivity_at_633_nm": {"ε1": -11, "ε2": 17}, "interband_ε2": {"0.5 eV": 53, "0.75 eV": 30, "1 eV": 29, "1.25 eV": 25, "1.5 eV": 20, "2 eV": 16, "3 eV": 9.7, "5 eV": 4.8}, "plasmonic_quality_−ε1/ε2_at_633_nm": 0.61, "colour_CIELAB": {"L*": 84, "a*": 0, "b*": 3, "C*": 3}, "sunlight_absorbed_by_an_opaque_piece_percent": 30, "daylight_through_a_10_nm_film_percent": 26, "absorption_of_a_small_sphere_in_water_um2_per_um3": {"400 to 700 nm": 19, "700 to 1350 nm": 4.3}, "mean_interband_ε2_from_800_to_2500_nm": 30}, "structure": {"cell": {"a": 3.953}, "sites": [["Pd", "3c", 0, 0.5, 0.5], ["Ag", "1a", 0, 0, 0]], "relaxed_in": "r²SCAN", "starting_structure": "a calculated one from the Alexandria database"}, "ground_state": {"method": "r²SCAN", "program": "dft", "energy_above_hull_meV_per_atom": 10, "magnetic_order": "ferromagnetic", "kind_of_order_is_decided_in_this_method": false}, "notes_on_the_results": {"notes": ["With the transitions between bands, the lowest plasmon lies at 7.36 eV, where the mean ε₁ rises through zero and ε₂, with the free electrons' part, is 1.9.", "The mean ε₂ of the transitions between bands is already over 1 at 0.3 eV, the lowest energy that is looked at, so no onset is given. A clear window, in which it stays under 1 just above the plasmon, is looked for only where the plasmon lies under 5 eV.", "The absorption of a small sphere of it in water has no strong, clear peak between 0.5 and 5 eV, but rises to 106 μm² per μm³ by 5 eV. The sphere's plasmon needs ε₁ near −3.5 and a small ε₂.", "The remaining notes are on the crystal's structure and ground state.", "Learned potentials relaxed some other structures of this formula and put them higher, and DFT didn't calculate them, so one may still be lower.", "The magnetic order is undecided, since the lowest states are too close to rank with confidence. DFT often gives a metal weak moments that the real one lacks, so this one's may not be real."]}, "run_times": {"this_property": ["r²SCAN single point with independent-particle optics (4 atoms, 3,456 k-points, 73 bands, k·p interpolation between the k-points, spin-polarised): 1.7 min on 4 vCPUs (AMD EPYC)."]}}